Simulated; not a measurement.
{"formula": "La4Rh6O19", "space_group": "I23", "property": "band gap", "method": {"name": "HSE06, without phonons or spin–orbit coupling", "program": "The DFT code, with its own PAW data", "known_error": "In our one test on a magnet of a 4d or 5d metal HSE06's gap was about 2 eV wider than the measured one, and in 44 magnetic insulators of 3d metals it missed by 0.7 eV on average."}, "notes": ["An atomic sphere holds only a third to three quarters of a 4d or 5d ion's spin.", "The remaining notes are on the crystal's structure and ground state.", "Without a U, r²SCAN can turn an insulating oxide or halide with moments into a metal.", "r²SCAN can give a metal moments that are too large, or that the real one lacks, and can choose the wrong order."], "caution": "Some of these results are doubtful; see the notes after them.", "structure": {"cell": {"a": 8.967}, "sites": [["La", "8c", 0.1612, 0.1612, 0.1612], ["Rh", "12e", 0.1611, 0.5, 0], ["O", "2a", 0, 0, 0], ["O", "12d", 0.3489, 0, 0], ["O", "24f", 0.0349, 0.2865, 0.6779]], "relaxed_in": "r²SCAN", "starting_structure": "a calculated one from the Alexandria database"}, "values": {"band_gap_eV": 0.21, "gap_type": null, "least_direct_gap_eV": null, "sizes_of_the_largest_moments_within_atomic_spheres_μB": {"Rh": 0.77, "O": 0.25}}, "ground_state": {"method": "r²SCAN", "program": "dft", "energy_above_hull_meV_per_atom": 10, "band_gap_eV": 0.0, "magnetic_order": "ferromagnetic", "kind_of_order_is_decided_in_this_method": false}, "notes_on_the_results": {"notes": ["By itself the majority spin has a gap of 3.77 eV, and the minority spin one of 0.21.", "The band edges were sought over the whole zone, but the least direct gap wasn't.", "HSE06's state is the lowest that the DFT code found in a search among other orbitals, spin states and valences, in the ground state's cell and magnetic order.", "It lies 0.3 meV per atom below the state that HSE06 reaches without a search, which has no gap.", "So the result hangs on a very small difference in energy.", "Its electrons have less symmetry than the structure, which wasn't relaxed in that state.", "A distortion would probably widen the gap.", "The search can miss a lower state, and doesn't try orders of the charges or orbitals that need a larger cell.", "The gap is from a k-mesh of 64 points, and is 4% wider on one of 216.", "HSE06 can hold up moments and open a false gap in a compound of a 4d or 5d metal that is really a metal, as many ruthenates and molybdates are.", "The remaining notes are on the crystal's structure and ground state.", "The magnetic order is undecided, since the lowest states are too close to rank with confidence.", "The ground state leaves out spin–orbit coupling, which is strong on Rh, and can change or remove the moments, and with them the order and any gap."]}, "run_times": {"this_property": ["HSE06 single point (29 atoms, 4×4×4 k-mesh, spin-polarised): 2.8 min on 16 vCPUs (Intel Xeon).", "HSE06 search for a lower state of the electrons (29 atoms, 4×4×4 k-mesh, spin-polarised): 34 min on 16 vCPUs (Intel Xeon).", "HSE06 single point with a search for the band edges (29 atoms, 4×4×4 k-mesh, spin-polarised): 5.9 min on 16 vCPUs (Intel Xeon).", "HSE06 single point with a search for the band edges, on a denser k-mesh (29 atoms, 6×6×6 k-mesh, spin-polarised): 21 min on 16 vCPUs (Intel Xeon).", "Together these used 17 vCPU-hours."]}}